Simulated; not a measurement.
{"formula": "Ba4La2RuSbO12", "space_group": "C2/m", "property": "Bader charges", "method": {"name": "r²SCAN, with Bader's analysis of the density", "program": "our DFT code", "known_error": "In our tests on over 100 crystals, our DFT code's and VASP's mean charges of an element differed by 0.01 e in the median, and by about 0.3 e at most, in perchlorates, where our DFT code's match a calculation with all the electrons."}, "notes": ["Sites are numbered by element in the order of the structure's list, and are given only where an element's atoms differ by 0.05 e or more.", "A Bader charge is not an oxidation state: in a salt it's usually smaller, and in an alloy it also counts how the atoms share the space.", "Our own script averages the atoms' charges, and gives any maximum of the density on a bond between two like atoms of a non-metal or metalloid to those atoms.", "The values leave out spin–orbit coupling.", "The remaining notes are on the crystal's structure and ground state.", "The magnetic orders were compared without spin–orbit coupling, which is strong on Ru, and can change which is lowest.", "r²SCAN can choose the wrong magnetic order, or give one to a crystal that really has none."], "caution": "The crystal's structure or ground state is in some doubt; see the notes after the results.", "values": {"mean_charges_e": {"Ba": 1.58, "La": 2.09, "Ru": 2.14, "Sb": 3.03, "O": -1.31}, "charges_of_unlike_sites_e": {"O1": -1.23, "O2": -1.38, "O3": -1.23, "O4": -1.38}, "mean_basin_volumes_Å3": {"Ba": 23.7, "La": 17.4, "Ru": 9.8, "Sb": 8.9, "O": 14.2}}, "structure": {"cell": {"a": 10.494, "b": 6.062, "c": 10.58, "beta": 108.97}, "sites": [["Ba", "4i", 0.1222, 0, 0.371], ["Ba", "4i", 0.3707, 0, 0.1155], ["La", "4i", 0.2511, 0, 0.7482], ["Ru", "2a", 0, 0, 0], ["Sb", "2d", 0, 0.5, 0.5], ["O", "4i", 0.0932, 0, 0.8659], ["O", "4i", 0.4212, 0, 0.6479], ["O", "8j", 0.1245, 0.2279, 0.1009], ["O", "8j", 0.131, 0.2678, 0.5952]], "relaxed_in": "r²SCAN", "starting_structure": "a calculated one from the Materials Project"}, "ground_state": {"method": "r²SCAN", "program": "our DFT code", "energy_above_hull_meV_per_atom": 0, "magnetic_order": "antiferromagnetic"}, "notes_on_the_results": {"notes": ["The remaining notes are on the crystal's structure and ground state.", "The crystal's relaxation began in space group P-1 with 20 atoms in the primitive cell, and ended within 0.03 Å of the higher symmetry of space group C2/m.", "A non-collinear magnetic order, of which none was calculated, is likely to be lower.", "Without a U, the gap in r²SCAN of a compound with moments on an open d shell can be several times too narrow."]}, "run_times": {"this_property": ["Our DFT code, r²SCAN single point with Bader charges (40 atoms, 72 k-points, spin-polarised): 2.2 min on 16 vCPUs (AMD EPYC)."]}}